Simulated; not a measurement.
{"formula": "ErBiW2O9", "space_group": "Pnma", "property": "Bader charges", "method": {"name": "r²SCAN, with Bader's analysis of the density", "program": "our DFT code", "known_error": "In our tests on ten compounds of lanthanides with 4f in the core, our DFT code's charge on the lanthanide was 0.03 to 0.08 e higher than VASP's, and no other element's differed by more."}, "notes": ["Sites are numbered by element in the order of the structure's list, and are given only where an element's atoms differ by 0.05 e or more.", "A Bader charge is not an oxidation state: in a salt it's usually smaller, and in an alloy it also counts how the atoms share the space.", "Our own script averages the atoms' charges, and gives any maximum of the density on a bond between two like atoms of a non-metal or metalloid to those atoms.", "The values leave out spin–orbit coupling.", "The remaining notes are on the crystal's structure and ground state.", "Er is calculated as trivalent, with its 4f electrons held in the core, so their moment and levels are left out. Its PAW file is pslibrary's, regenerated with an added f projector that was set by agreement with VASP.", "The gap in r²SCAN is usually too narrow, but the 4f levels that are left out, above all Pr's and Tb's, can really lie inside a wide gap, and make the real one narrower still.", "The ground state's values with spin–orbit coupling are our DFT code's without it, plus the changes that VASP finds in r²SCAN, since our DFT code can't add it with our PAW files that hold 4f electrons in the core."], "caution": "The crystal's structure or ground state is in some doubt; see the notes after the results.", "values": {"mean_charges_e": {"Er": 2.32, "Bi": 2.0, "W": 3.09, "O": -1.17}, "charges_of_unlike_sites_e": {"O1": -1.12, "O2": -1.15, "O3": -1.14, "O4": -1.25, "O5": -1.11, "O6": -1.18}, "mean_basin_volumes_Å3": {"Er": 12.6, "Bi": 19.8, "W": 9.5, "O": 13.9}}, "structure": {"cell": {"a": 31.866, "b": 5.627, "c": 3.935}, "sites": [["Er", "4c", 0.1678, 0.25, 0.2371], ["Bi", "4c", 0.0277, 0.25, 0.7872], ["W", "4c", 0.2937, 0.25, 0.2957], ["W", "4c", 0.4199, 0.25, 0.7906], ["O", "4c", 0.2387, 0.25, 0.229], ["O", "4c", 0.2975, 0.25, 0.7482], ["O", "4c", 0.426, 0.25, 0.2453], ["O", "8d", 0.0292, 0.5213, 0.2383], ["O", "8d", 0.1141, 0.5012, 0.2366], ["O", "8d", 0.1788, 0.0283, 0.7326]], "relaxed_in": "r²SCAN", "starting_structure": "a calculated one from the Materials Project"}, "ground_state": {"method": "r²SCAN", "program": "our DFT code", "energy_above_hull_meV_per_atom": 2, "magnetic_order_without_4f_moments": "none"}, "notes_on_the_results": {"notes": ["The remaining notes are on the crystal's structure and ground state.", "Learned potentials relaxed some other structures of this formula and put them higher, and DFT didn't calculate them, so one may still be lower."]}, "run_times": {"this_property": ["Our DFT code, r²SCAN single point with Bader charges (52 atoms, 60 k-points): 45 s on 16 vCPUs (AMD EPYC)."]}}